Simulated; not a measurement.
{"formula": "Ta4Mn3Fe", "space_group": "Pmmm", "property": "surface energy and work function", "of": {"face": "(0 0 1)", "terminations": ["TaFe, with TaMn at 2.15 Å beneath it as cut", "TaMn, with TaMn at 2.15 Å and TaMn at 4.30 Å beneath it as cut"]}, "method": {"name": "r²SCAN on a slab", "program": "dft", "known_error": "In our r²SCAN tests on four faces of Fe and Ni, work functions were 0.25 to 1.0 eV too low, and Fe's mean surface energy matched measurement; other magnets' are untested."}, "notes": ["The slab was started in the crystal's magnetic order, and no other was tried at the face.", "The surface stress is rough: in our test on one face of a metal, it went from 0.8 to 1.9 N/m with the mesh and the thickness.", "The moments are sizes, for each element's outermost atoms, however deep those lie. Each is within a sphere whose radius is about 0.4 of its atom's shortest bond, so a change in that bond at the face changes the value by that alone.", "The cut breaks 15.2 Mn–Fe (3.04 Å), 15.2 Ta–Fe (2.65 Å), 15.2 Ta–Mn (2.63 Å) and 15.2 Ta–Ta (3.05 Å) bonds per nm², for the two new faces together.", "The slab's two sides differ, so its energy and stress are their means, and any pair of numbers is in the order of the terminations.", "The slab is bare and stoichiometric. A learned potential (PET-OMat) chose its cut and starting positions, from which r²SCAN relaxed it, with its middle held. A reconstruction may have been missed, and no other thickness was tried.", "The values leave out spin–orbit coupling.", "The remaining notes are on the crystal's structure and ground state.", "r²SCAN puts the magnetic metals Cr, Fe and Co too low in energy beside many of their compounds, so one that has been made can seem unstable, most of all where that element is among its competing phases.", "r²SCAN can give a metal moments that are too large, or that the real one lacks, and can choose the wrong order."], "caution": "The crystal's structure or ground state is in some doubt; see the notes after the results.", "values": {"mean_surface_energy_J_per_m2": 2.76, "work_function_eV": [4.64, 4.85], "mean_tensile_surface_stress_averaged_over_directions_N_per_m": 2.9, "outer_atoms_move_out_from_slab_middle_A": [{"Ta": 0.0, "Fe": -0.12}, {"Ta": 0.06, "Mn": -0.03}], "moment_within_spheres_of_topmost_atoms_μB": [{"Fe": 1.75}, {"Fe": 1.43}], "their_moment_within_spheres_in_the_crystal_μB": [{"Fe": 1.37}, {"Fe": 1.37}]}, "structure": {"cell": {"a": 3.052, "b": 4.309, "c": 8.606}, "sites": [["Ta", "1a", 0, 0, 0], ["Ta", "1c", 0, 0, 0.5], ["Ta", "2r", 0, 0.5, 0.2488], ["Mn", "1f", 0.5, 0.5, 0], ["Mn", "2s", 0.5, 0, 0.2506], ["Fe", "1h", 0.5, 0.5, 0.5]], "relaxed_in": "r²SCAN", "starting_structure": "a calculated one from the Alexandria database", "slab": {"atoms": 16, "thickness_A": 17.2, "surface_cell": {"a": 3.05, "b": 4.31, "gamma": 90.0}}}, "ground_state": {"method": "r²SCAN", "program": "dft", "energy_above_hull_meV_per_atom": 27, "magnetic_order": "ferromagnetic", "kind_of_order_is_decided_in_this_method": false}, "notes_on_the_results": {"notes": ["The remaining notes are on the crystal's structure and ground state.", "The magnetic order is undecided, since the lowest states are too close to rank with confidence."]}, "run_times": {"this_property": ["The learned potential PET-OMat, first guess at the structure, which DFT may not use (8 atoms): 11 s on 4 vCPUs (AMD EPYC).", "The learned potential PET-OMat, screening and relaxations of candidate slabs, 3 runs (at most 96 atoms): from 20 s (1 face) to 1.7 min (12 faces) on 16 vCPUs (AMD EPYC), summing to 2.8 min.", "r²SCAN relaxation in a fixed cell, 4 runs (spin-polarised, cell with vacuum): from 1.7 min (16 atoms, 108 k-points, 5 steps) to 9.6 min (24 atoms, 48 k-points, 9 steps) on 16 vCPUs (Intel Xeon), summing to 22 min.", "r²SCAN single point, 7 runs (spin-polarised): from 31 s (8 atoms, 2,016 k-points) to 4.1 min (24 atoms, 108 k-points, cell with vacuum) on 16 vCPUs, summing to 16 min.", "Together these used 11 vCPU-hours.", "These runs were for 4 cuts of its faces together."]}}